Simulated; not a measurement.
{"formula": "Er2HfS5", "space_group": "Pnma", "property": "Bader charges", "method": {"name": "r²SCAN, with Bader's analysis of the density", "program": "our DFT code", "known_error": "In our tests on ten compounds of lanthanides with 4f in the core, our DFT code's charge on the lanthanide was 0.03 to 0.08 e higher than VASP's, and no other element's differed by more."}, "notes": ["Sites are numbered by element in the order of the structure's list, and are given only where an element's atoms differ by 0.05 e or more.", "A Bader charge is not an oxidation state: in a salt it's usually smaller, and in an alloy it also counts how the atoms share the space.", "Our own script averages the atoms' charges, and gives any maximum of the density on a bond between two like atoms of a non-metal or metalloid to those atoms.", "The values leave out spin–orbit coupling.", "The remaining notes are on the crystal's structure and ground state.", "Er is calculated as trivalent, with its 4f electrons held in the core, so their moment and levels are left out. Its PAW file is pslibrary's, regenerated with an added f projector that was set by agreement with VASP.", "The gap in r²SCAN is typically 20 to 30% too narrow, by our tests.", "The ground state's values with spin–orbit coupling are our DFT code's without it, plus the changes that VASP finds in r²SCAN, since our DFT code can't add it with our PAW files that hold 4f electrons in the core."], "structure": {"cell": {"a": 11.498, "b": 7.657, "c": 7.207}, "sites": [["Er", "8d", 0.1793, 0.003, 0.0191], ["Hf", "4c", 0.4951, 0.25, 0.0757], ["S", "4c", 0.2078, 0.25, 0.3081], ["S", "4c", 0.3193, 0.25, 0.8299], ["S", "4c", 0.497, 0.25, 0.4485], ["S", "8d", 0.0956, 0.036, 0.6598]], "relaxed_in": "r²SCAN", "starting_structure": "a calculated one from the Materials Project"}, "values": {"mean_charges_e": {"Er": 1.98, "Hf": 2.25, "S": -1.24}, "charges_of_unlike_sites_e": {"S1": -1.28, "S2": -1.28, "S3": -1.26, "S4": -1.19}, "mean_basin_volumes_Å3": {"Er": 14.5, "Hf": 12.1, "S": 23.5}}, "ground_state": {"method": "r²SCAN", "program": "our DFT code", "energy_above_hull_meV_per_atom": 25, "magnetic_order_without_4f_moments": "none"}, "run_times": {"this_property": ["Our DFT code, r²SCAN single point with Bader charges (32 atoms, 72 k-points): 30 s on 16 vCPUs (AMD EPYC)."]}}